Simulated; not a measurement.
{"material": "P4/mmm MnIr(112) on Cmcm Pd₃S(001)", "family": "joints between two conductors", "design": {"substrate": "Pd3S", "film": "MnIr", "fit": 1}, "method": "One abrupt interface between two stoichiometric slabs in vacuum, at 0 K, with the film strained to the substrate. Indices are on the axes of each space group's standard setting. Each crystal was relaxed beforehand in r²SCAN+rVV10 in VASP. The learned potential PET-MAD ranked its faces and endings, and with D3 chose the arrangement, and but for magnetic metals and some other magnets set the film's thinning and inner displacements and each slab's far face, which DFT holds as they are. r²SCAN+rVV10 in our DFT code (PAW, 480 eV, dipole correction) relaxed up to 6 Å on each side of the interface, and the same atoms of each slab alone, for up to three pairs of endings. The values are those of the pair with the highest work of separation less the cost of its two cuts, which is the potential's less what the bare slabs gain in DFT. That pair's bare substrate is then looked up in a table, made once beforehand, of the slabs that this library's calculations relaxed for the same cut of that face. The lowest in the same cell and on the same k-mesh is taken, unless one on another mesh, or in a smaller cell that tiles this one, is clearly lower. Any with more paired anions is passed over. The table's slab is run as it stands, in this cell and on this k-mesh, and here it's 0.18 J/m² lower than the search's own. So the work of separation, the substrate's bare levels and the contact potential are that slab's. The bare film is the search's own, and may not be its lowest.", "check_against_measurements": {"summary": "The works were compared with published values for 30 pairs. The 6 pairs of solid elements, whose values rest on estimated surface energies, were 0.27 J/m² off (root mean square), but the 24 of a metal on a carbide, nitride or boride, mostly measured as liquid drops and then raised by 28% (the median by which the solid metals' calculated surface energies exceed their liquids' measured surface tensions), were 1.3 J/m² too high on average, and their differences hardly beat predicting none (1.15 against 1.26 J/m²). The work functions of 41 faces, nearly all of elements, were 0.31 eV off, and 0.11 eV too low on average. Works between other compounds, and the distance, are unchecked. About a fifth of the library was added after this comparison: most of its magnets, ordered alloys and semimetals, every crystal of over 24 atoms, and those with Pr, Nd or a noble gas.", "properties": {"work of separation": {"bar": "missed, with an error in a change of 1.18 J/m², against a bar of 0.45 and 1.44 for predicting no change", "least_change_taken_as_resolved": "1.45 J/m²"}, "contact potential": {"bar": "missed, with an error in a change of 0.41 eV, against a bar of 0.30 and 0.82 for predicting no change", "least_change_taken_as_resolved": "0.45 eV"}}}, "warnings": ["r²SCAN often makes a magnetic metal's moments too large, as it may MnIr's.", "Nothing tests how far the two crystals would react in time, or whether this interface could be grown. Other faces, endings or oxygen contents can give very different values."], "caution": "Some of these results are doubtful; see the notes after them.", "substrate": {"formula": "Pd3S", "space_group": "Cmcm", "lattice_lengths_A": [7.367, 5.358, 6.299], "face": "(001)", "cells_in_the_ending": 1, "outer_planes_before_relaxing": "Pd, Pd₂S at 1.6 Å", "on_the_relaxed_bare_face": "each element's outermost atom lies at a depth of 0.0 Å for S and 0.4 Å for Pd", "bare_work_function_eV": 5.19}, "film": {"formula": "MnIr", "space_group": "P4/mmm", "lattice_lengths_A": [2.728, 2.728, 3.598], "face": "(112)", "cells_in_the_ending": 1, "outer_planes_before_relaxing": "MnIr, MnIr at 1.3 Å, MnIr at 2.6 Å", "on_the_relaxed_bare_face": "each element's outermost atom lies at a depth of 0.0 Å for Mn and 0.2 Å for Ir", "note": "The lattice lengths are the unstrained crystal's, and the bare levels the strained film's.", "bare_work_function_eV": 4.33}, "fit": "2 cells of MnIr(112) on 2 of Pd₃S(001), with [11-1] along [010], in 39.5 Å² and 68 atoms; the film is strained by +1.6% and −4.5% in the plane and +1.6% along its normal", "values": {"work_of_separation_J_per_m2": 3.42, "shortest_distance_across_A": 2.6, "contact_potential_eV": -0.86}, "standard_errors": {}, "definitions": {"work_of_separation_J_per_m2": "The energy to part the interface into two relaxed slabs, with the film still strained.", "shortest_distance_across_A": "The shortest distance between an atom of the substrate and one of the film.", "contact_potential_eV": "The film's work function less the substrate's, on the bare faces that join."}, "search": ["the learned potential PET-MAD, with D3's dispersion, relaxed 32 placings of 2 pairs of endings, and has a work of separation of 4.21 J/m² for this one, against its own bare slabs", "Pd₃S ends, before relaxing and in one cell of its face, in Pd, Pd₂S at 1.6 Å", "MnIr ends, before relaxing and in one cell of its face, in MnIr, MnIr at 1.3 Å, MnIr at 2.6 Å", "MnIr's (112) is (101) on the fcc-like axes that are often used for it", "the potential has no spin, and was given V in place of Mn", "in the search, magnetic MnIr kept its bulk's structure throughout"], "other_endings": ["with Pd₃S ending in Pd₂S, Pd at 1.6 Å, the search's own cells rank 0.34 J/m² behind in the same DFT, and that pair was taken no further"], "bonding": "shortest distance across 2.60 Å (Mn–Pd, the film's atom first); contacts within 1.17 times their covalent radii and 0.7 Å of both atoms' shortest: Mn–Pd 17.7 per nm² at 2.60–2.83 Å, Ir–Pd 17.7 per nm² at 2.66–2.88 Å", "magnetism": ["bulk MnIr is antiferromagnetic, with 3.4 µB on Mn, which came lowest from 6 collinear starts in VASP's r²SCAN before it was relaxed, by 252 meV for each magnetic atom; longer and non-collinear orders weren't tried, and the real crystal's may differ", "in our DFT code's spheres, which differ from VASP's, its magnetic atoms nearest the interface have 3.8 µB on Mn, against 4.0 µB on Mn at the bare face; inside the slab they have 3.3 µB on Mn", "MnIr's cells are counted as magnetic ones, and its slab's moments needn't cancel", "with spins started as in the bulk, the joined cell has 8.6 µB, and its parts 8.6"], "moments_of_the_structures_atoms_bohr_magnetons": [-0.0, -0.0, 0.0, -0.0, -0.0, -0.0, 0.0, -0.0, -0.0, -0.0, 0.0, 0.01, -0.02, -0.02, -0.01, 0.03, 0.0, 0.0, -0.0, 0.0, 0.0, 0.0, -0.0, 0.0, 0.0, 0.0, -0.0, 0.01, 0.03, 0.03, -0.02, 0.09, 3.96, -0.02, -3.47, 0.08, 3.35, -0.04, -3.35, 0.04, 3.26, -0.09, -3.34, 0.03, 3.26, -0.06, -3.37, 0.06, 3.82, 0.01, 3.96, -0.02, -3.47, 0.09, 3.35, -0.04, -3.35, 0.05, 3.26, -0.09, -3.32, 0.04, 3.26, -0.06, -3.44, 0.08, 3.82, 0.01], "structure": {"cell_A": [[-3.152, 4.333, 0.0], [-5.957, -4.333, 0.0], [0.0, 0.0, 38.4]], "symbols": "Pd Pd S Pd Pd Pd S Pd Pd Pd S Pd Pd Pd S Pd Pd Pd S Pd Pd Pd S Pd Pd Pd S Pd Pd Pd S Pd Mn Ir Mn Ir Mn Ir Mn Ir Mn Ir Mn Ir Mn Ir Mn Ir Mn Ir Mn Ir Mn Ir Mn Ir Mn Ir Mn Ir Mn Ir Mn Ir Mn Ir Mn Ir", "substrate_atoms": 32, "positions_from_the_learned_potential_A": [[-3.14, 1.89, 7.93], [-6.79, -0.76, 7.94], [-6.88, -3.06, 7.68], [-4.53, -0.03, 9.35], [-5.89, -1.98, 10.92], [-2.25, 0.67, 10.92], [-8.12, -1.35, 10.94], [-4.55, -0.0, 12.49], [-3.21, 1.98, 14.05], [-6.85, -0.66, 14.06], [-6.95, -2.97, 14.04], [-4.55, -0.01, 15.62], [-5.87, -1.99, 17.26], [-2.26, 0.63, 17.26], [-2.13, 2.91, 17.05], [-4.61, 0.06, 18.71], [-4.54, -2.44, 7.93], [-2.23, -0.76, 7.94], [-5.48, 1.27, 7.68], [-9.08, -0.03, 9.35], [-4.49, 2.35, 10.92], [-6.81, 0.67, 10.92], [-3.56, -1.35, 10.94], [0.0, 0.0, 12.49], [-4.62, -2.35, 14.06], [-2.3, -0.67, 14.05], [-5.54, 1.35, 14.06], [-0.02, 0.02, 15.6], [-4.47, 2.33, 17.23], [-6.81, 0.64, 17.22], [-3.55, -1.39, 17.16], [-3.07, 4.22, 18.67], [-3.43, 1.57, 30.72], [-1.85, -0.6, 30.72], [-5.76, 1.64, 29.38], [-4.18, -0.52, 29.38], [-1.96, -0.45, 28.05], [-3.54, 1.72, 28.05], [-4.29, -0.37, 26.71], [-5.87, 1.8, 26.71], [-3.65, 1.87, 25.37], [-2.07, -0.3, 25.37], [-5.98, 1.95, 24.04], [-4.4, -0.22, 24.04], [-2.18, -0.14, 22.7], [-3.76, 2.02, 22.7], [-4.51, -0.07, 21.36], [-6.09, 2.1, 21.36], [-3.87, 2.17, 20.02], [-2.29, 0.01, 20.02], [-6.4, -0.6, 30.72], [-4.83, -2.76, 30.72], [-2.78, 3.81, 29.38], [-1.2, 1.64, 29.38], [-4.94, -2.61, 28.05], [-6.51, -0.45, 28.05], [-1.31, 1.8, 26.71], [-2.89, 3.96, 26.71], [-6.62, -0.3, 25.37], [-5.05, -2.46, 25.37], [-3.0, 4.11, 24.04], [-1.42, 1.95, 24.04], [-5.16, -2.31, 22.7], [-6.73, -0.14, 22.7], [-1.53, 2.1, 21.36], [-3.11, 4.26, 21.36], [-6.84, 0.01, 20.02], [-5.27, -2.16, 20.02]], "relaxed_positions_A": [[-3.14, 1.89, 7.93], [-6.79, -0.76, 7.94], [-6.88, -3.06, 7.68], [-4.53, -0.03, 9.35], [-5.89, -1.98, 10.92], [-2.25, 0.67, 10.92], [-8.12, -1.35, 10.94], [-4.55, 0.0, 12.49], [-3.24, 1.99, 14.05], [-6.86, -0.64, 14.06], [-6.95, -2.97, 14.05], [-4.56, 0.0, 15.61], [-5.86, -2.0, 17.27], [-2.25, 0.63, 17.27], [-2.14, 2.93, 17.12], [-4.54, -0.03, 18.72], [-4.54, -2.44, 7.93], [-2.23, -0.76, 7.94], [-5.48, 1.27, 7.68], [-9.08, -0.03, 9.35], [-4.49, 2.35, 10.92], [-6.81, 0.67, 10.92], [-3.56, -1.35, 10.94], [0.0, 0.0, 12.49], [-4.64, -2.34, 14.05], [-2.3, -0.64, 14.05], [-5.55, 1.36, 14.05], [-0.0, -0.0, 15.62], [-4.46, 2.32, 17.24], [-6.79, 0.62, 17.24], [-3.54, -1.4, 17.11], [-3.13, 4.3, 18.68], [-3.45, 1.61, 30.72], [-1.88, -0.56, 30.72], [-5.78, 1.68, 29.38], [-4.21, -0.48, 29.38], [-1.98, -0.41, 28.05], [-3.56, 1.76, 28.05], [-4.32, -0.33, 26.71], [-5.89, 1.83, 26.71], [-3.67, 1.91, 25.37], [-2.09, -0.26, 25.37], [-5.99, 1.96, 24.03], [-4.41, -0.2, 24.05], [-2.17, -0.13, 22.71], [-3.76, 2.04, 22.71], [-4.51, -0.07, 21.39], [-6.11, 2.13, 21.38], [-3.87, 2.13, 20.0], [-2.26, -0.01, 20.08], [-6.43, -0.56, 30.72], [-4.85, -2.73, 30.72], [-2.8, 3.85, 29.38], [-1.23, 1.68, 29.38], [-4.96, -2.57, 28.05], [-6.54, -0.41, 28.05], [-1.34, 1.83, 26.71], [-2.91, 4.0, 26.71], [-6.65, -0.26, 25.37], [-5.07, -2.42, 25.37], [-3.01, 4.13, 24.04], [-1.44, 1.97, 24.05], [-5.17, -2.31, 22.71], [-6.74, -0.13, 22.71], [-1.51, 2.07, 21.36], [-3.1, 4.25, 21.38], [-6.8, 0.0, 20.0], [-5.26, -2.19, 20.08]], "largest_force_eV_per_A": 0.024}, "notes_on_the_results": {"warnings": ["Alone, the slab of Pd₃S has rearranged, moving an atom of Pd by 1.9 Å. Its bare levels are that slab's, and the work is measured against it.", "The method joins the film to the table's slab again only where under 0.5 J/m² of work is left, so this joined cell is the search's own, and may not be the lowest. A lower one would have a higher work, and could have another line-up and dipole.", "The comparison with measurements had each search's own bare slabs and joined cell, so it doesn't test a work that is found this way."]}, "run_times": ["structure search with the learned potential PET-MAD and D3 (68 atoms): 188 s on 16 vCPUs (AMD EPYC).", "r²SCAN+rVV10 relaxation of a slab in our DFT code, 5 runs (32 to 68 atoms): 56 to 515 s each on 16 vCPUs (AMD EPYC, Intel Xeon).", "r²SCAN+rVV10 single point of a slab in our DFT code, 5 runs (32 to 68 atoms): 20 to 259 s each on 16 vCPUs (AMD EPYC).", "r²SCAN+rVV10 single point of the table's slab in our DFT code (32 atoms): 45 s on 16 vCPUs (Intel Xeon)."]}